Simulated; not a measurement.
{"material": "amorphous Sc₀.₈Ti₀.₂O₀.₉₇N₀.₄₂ on SiGe", "family": "amorphous insulators on silicon, germanium and other cubic channels", "design": {"channel": "SiGe", "host": "Sc", "guest": "Ti", "share": 0.2, "nitrogen": 0.3}, "what": "one periodic stack of amorphous Sc₀.₈Ti₀.₂O₀.₉₇N₀.₄₂ and SiGe(001), with two interfaces", "formula": "Sc43Ti11Ge44N27O62Si44", "method": "A stack is periodic, with two abrupt interfaces on SiGe(001), and has no native oxide, interlayer, hydrogen or fixed charge. The insulator has just enough extra anions to take the electrons of the faces' cut bonds. The channel is an unstrained, ordered cell of eight atoms, and not a random alloy. The insulator was melted and quenched between the faces by the learned potential PET-MAD, with every mass set to 25 u, under restraints that keep the channel whole, its back bonds free of anions, the anions apart and the film unpolarised. Then r²SCAN relaxed it for up to about eight steps at one k-point, with the channel's inner planes held, and lined up the two sides by the potentials at their atoms. The insulator's edges are medians over 6 cells of the glass alone, which PET-MAD quenched and r²SCAN relaxed. They are from PBE0 with 1/ε∞ of exact exchange, in one snapshot of PET-MAD's zero-point and 300 K vibrations. The channel's edges are HSE06's at r²SCAN's lattice, with the valence edge raised as spin–orbit coupling raises r²SCAN's. The code is our DFT code, but for the channel's lattice and spin–orbit shift and the glass's ε∞, which are VASP's.", "check_against_measurements": {"summary": "This method failed its check, against internal photoemission from one group on 12 channels and photoemission from seven groups on silicon. Between channels, a change in the insulator's conduction edge over the channel's valence edge was 0.68 eV off (root mean square), where 0.5 was allowed and predicting no change gives 0.70. A change of insulator was 0.69 eV off for electrons, against 0.64, and 0.87 for holes, against 0.92. Without silica, both were about twice as far off as predicting no change. Against internal photoemission, the conduction edges of insulators other than silica lay 0.5 eV too low on silicon, on average, and 0.5 eV too high on germanium. Barriers for holes were 0.7 eV too high on average, and Al₂O₃'s and HfO₂'s on silicon 0.9 to 2.3 eV too high. Nine of the alloy channels weren't compared, SiGe among them. The channel's gap, which the barrier for electrons subtracts, is unchecked, as are the density, the permittivity and the bonds.", "properties": {}}, "caveats": ["The potential feels no long-range field, and it sets where the ions near the interface end up, and so the interface's dipole. Melting eight pairs again in r²SCAN moved their mean barriers by up to 0.7 eV, and the standard errors leave that out.", "A stack has a gap if r²SCAN gives it over 0.3 eV at its one k-point. The others are averaged in, and the mean is unsound if they are the majority.", "By our own rule, a cell is partly crystallised if its cations' strongest Bragg peak is over half a perfect crystal's. Glassy ones have 0.15 to 0.4 of it, and some lie between.", "The hybrid's gaps of these glasses can miss those of real films by about 2 eV either way. Silica's is 9.9 eV against a measured 8.9 (Afanas'ev and Stesmans, 2000)."], "this_stack": {"electron_barrier_ev": 1.344, "hole_barrier_ev": 1.621, "r2scan_gap_at_one_k_point_ev": 0.617}, "mean_of_all_stacks": {"electron_barrier_ev": 1.303, "hole_barrier_ev": 1.661, "percent_with_a_gap": 90.0}, "partly_crystallised": false, "strongest_bragg_peak_of_the_cations": 0.259, "mean_atom_of_the_channel_faces": {"bonds_to_insulator_anions": 1.938, "bonds_to_insulator_cations": 0.125, "bonds_along_the_face": 0.0, "share_with_under_four_bonds": 0.062}, "largest_force_left_ev_angstrom": 0.268, "quench_ps": 13.8, "structure_from_learned_potential": {"lattice_angstrom": [[11.106, 0.0, 0.0], [0.0, 11.106, 0.0], [0.0, 0.0, 31.769]], "sites_fractional": [["Si", 0.0575, 0.0433, 0.4369], ["Ge", 0.2535, 0.2621, 0.4172], ["Si", 0.0609, 0.5349, 0.4454], ["Ge", 0.2429, 0.7549, 0.4326], ["Si", 0.4975, 0.0323, 0.4358], ["Ge", 0.7314, 0.21, 0.4378], ["Si", 0.4625, 0.4556, 0.4323], ["Ge", 0.7593, 0.7771, 0.4566], ["Si", 0.1192, 0.4002, 0.3882], ["Ge", 0.388, 0.129, 0.3821], ["Si", 0.1264, 0.8893, 0.3904], ["Ge", 0.3851, 0.6274, 0.3946], ["Si", 0.6271, 0.3723, 0.3945], ["Ge", 0.8877, 0.1181, 0.3935], ["Si", 0.6256, 0.8852, 0.4013], ["Ge", 0.8862, 0.6308, 0.4068], ["Si", 0.0017, 0.2562, 0.3498], ["Ge", 0.2512, 0.0025, 0.3459], ["Si", 0.0009, 0.7503, 0.3531], ["Ge", 0.2545, 0.5113, 0.3471], ["Si", 0.5151, 0.2578, 0.346], ["Ge", 0.7495, 0.9969, 0.3513], ["Si", 0.5114, 0.7567, 0.3529], ["Ge", 0.755, 0.5088, 0.3548], ["Si", 0.1223, 0.125, 0.3059], ["Ge", 0.3778, 0.375, 0.3059], ["Si", 0.1223, 0.625, 0.3059], ["Ge", 0.3778, 0.875, 0.3059], ["Si", 0.6223, 0.125, 0.3059], ["Ge", 0.8778, 0.375, 0.3059], ["Si", 0.6223, 0.625, 0.3059], ["Ge", 0.8778, 0.875, 0.3059], ["Si", 0.0027, 0.0, 0.2622], ["Ge", 0.2472, 0.25, 0.2622], ["Si", 0.0027, 0.5, 0.2622], ["Ge", 0.2472, 0.75, 0.2622], ["Si", 0.5027, 0.0, 0.2622], ["Ge", 0.7472, 0.25, 0.2622], ["Si", 0.5027, 0.5, 0.2622], ["Ge", 0.7472, 0.75, 0.2622], ["Si", 0.1223, 0.375, 0.2185], ["Ge", 0.3778, 0.125, 0.2185], ["Si", 0.1223, 0.875, 0.2185], ["Ge", 0.3778, 0.625, 0.2185], ["Si", 0.6223, 0.375, 0.2185], ["Ge", 0.8778, 0.125, 0.2185], ["Si", 0.6223, 0.875, 0.2185], ["Ge", 0.8778, 0.625, 0.2185], ["Si", 0.0027, 0.25, 0.1748], ["Ge", 0.2472, 0.0, 0.1748], ["Si", 0.0027, 0.75, 0.1748], ["Ge", 0.2472, 0.5, 0.1748], ["Si", 0.5027, 0.25, 0.1748], ["Ge", 0.7472, 0.0, 0.1748], ["Si", 0.5027, 0.75, 0.1748], ["Ge", 0.7472, 0.5, 0.1748], ["Si", 0.1223, 0.125, 0.1311], ["Ge", 0.3778, 0.375, 0.1311], ["Si", 0.1223, 0.625, 0.1311], ["Ge", 0.3778, 0.875, 0.1311], ["Si", 0.6223, 0.125, 0.1311], ["Ge", 0.8778, 0.375, 0.1311], ["Si", 0.6223, 0.625, 0.1311], ["Ge", 0.8778, 0.875, 0.1311], ["Si", 0.0022, 0.0011, 0.0863], ["Ge", 0.2463, 0.2471, 0.0862], ["Si", 0.0066, 0.4988, 0.0873], ["Ge", 0.2496, 0.7473, 0.0837], ["Si", 0.5019, 0.9997, 0.0847], ["Ge", 0.7463, 0.2467, 0.086], ["Si", 0.497, 0.5044, 0.0882], ["Ge", 0.7439, 0.754, 0.0871], ["Si", 0.123, 0.3749, 0.0418], ["Ge", 0.3723, 0.1196, 0.041], ["Si", 0.1216, 0.8777, 0.0415], ["Ge", 0.3802, 0.6179, 0.0379], ["Si", 0.6033, 0.3668, 0.0474], ["Ge", 0.8787, 0.125, 0.0401], ["Si", 0.62, 0.8743, 0.039], ["Ge", 0.8826, 0.6286, 0.0474], ["Si", 0.0225, 0.2335, 0.9985], ["Ge", 0.2339, 0.0074, 0.9914], ["Si", 0.9773, 0.7735, 0.0015], ["Ge", 0.2637, 0.47, 0.9922], ["Si", 0.4726, 0.2653, 0.999], ["Ge", 0.7647, 0.9845, 0.992], ["Si", 0.5345, 0.7174, 0.9963], ["Ge", 0.7371, 0.4992, 0.0122], ["Sc", 0.4489, 0.9007, 0.5274], ["Sc", 0.3379, 0.7489, 0.6665], ["O", 0.4702, 0.2632, 0.8814], ["O", 0.9402, 0.7973, 0.822], ["Sc", 0.4923, 0.104, 0.7553], ["Sc", 0.9719, 0.4781, 0.5408], ["O", 0.2365, 0.4226, 0.6754], ["O", 0.3345, 0.1484, 0.7832], ["O", 0.3759, 0.8818, 0.6265], ["Sc", 0.2025, 0.9233, 0.5979], ["N", 0.591, 0.0149, 0.867], ["Ti", 0.9233, 0.4549, 0.7696], ["O", 0.1045, 0.9156, 0.7765], ["O", 0.7768, 0.2587, 0.7068], ["O", 0.9378, 0.5382, 0.899], ["O", 0.5297, 0.9909, 0.6974], ["Sc", 0.8563, 0.7102, 0.7446], ["Sc", 0.2478, 0.0618, 0.4949], ["Ti", 0.5924, 0.4098, 0.8652], ["O", 0.7285, 0.5204, 0.6384], ["O", 0.0605, 0.4405, 0.4853], ["O", 0.5347, 0.0072, 0.5695], ["O", 0.8983, 0.0666, 0.5605], ["Sc", 0.8715, 0.3606, 0.9127], ["Sc", 0.6968, 0.9602, 0.794], ["O", 0.5805, 0.5443, 0.5682], ["Sc", 0.6816, 0.3954, 0.5919], ["Sc", 0.7748, 0.6855, 0.8457], ["O", 0.9133, 0.7356, 0.5991], ["O", 0.5044, 0.4261, 0.6395], ["O", 0.5622, 0.1885, 0.9697], ["O", 0.6581, 0.8167, 0.8382], ["O", 0.7392, 0.0214, 0.9365], ["Sc", 0.1011, 0.8165, 0.715], ["Sc", 0.2867, 0.6424, 0.5528], ["Ti", 0.5599, 0.8443, 0.7282], ["Ti", 0.085, 0.6068, 0.9177], ["O", 0.6756, 0.6901, 0.4977], ["N", 0.1585, 0.155, 0.446], ["Ti", 0.8876, 0.0298, 0.5071], ["O", 0.9775, 0.2644, 0.9512], ["Sc", 0.3929, 0.1441, 0.5811], ["Sc", 0.0507, 0.6484, 0.8155], ["Ti", 0.1076, 0.1194, 0.6594], ["Sc", 0.47, 0.2882, 0.4997], ["O", 0.8092, 0.1662, 0.4849], ["O", 0.137, 0.5311, 0.5711], ["O", 0.7319, 0.0196, 0.6487], ["O", 0.0885, 0.9807, 0.8682], ["Sc", 0.0779, 0.2919, 0.8304], ["O", 0.4854, 0.7468, 0.95], ["N", 0.1291, 0.6683, 0.4622], ["Sc", 0.8331, 0.6703, 0.6496], ["Sc", 0.2407, 0.8716, 0.8856], ["O", 0.0579, 0.1549, 0.7885], ["O", 0.8736, 0.8641, 0.9843], ["O", 0.251, 0.0873, 0.6201], ["Sc", 0.2089, 0.3569, 0.523], ["Ti", 0.5401, 0.6059, 0.5157], ["O", 0.8018, 0.7799, 0.901], ["O", 0.523, 0.2581, 0.7165], ["N", 0.4239, 0.718, 0.5186], ["Sc", 0.1099, 0.127, 0.9123], ["O", 0.4737, 0.1624, 0.6408], ["N", 0.0483, 0.979, 0.4868], ["O", 0.3393, 0.9847, 0.8496], ["O", 0.6541, 0.6277, 0.9851], ["N", 0.8501, 0.3172, 0.7877], ["Sc", 0.9002, 0.9585, 0.6671], ["Sc", 0.3824, 0.3088, 0.674], ["O", 0.0637, 0.3148, 0.5597], ["O", 0.1262, 0.1365, 0.9826], ["O", 0.305, 0.3257, 0.6031], ["O", 0.05, 0.9762, 0.629], ["Sc", 0.5004, 0.6536, 0.8964], ["O", 0.1402, 0.699, 0.8725], ["O", 0.9547, 0.2408, 0.8699], ["Sc", 0.1271, 0.3863, 0.6212], ["N", 0.2125, 0.2451, 0.8753], ["O", 0.2962, 0.9759, 0.5485], ["N", 0.8363, 0.0091, 0.8391], ["O", 0.4406, 0.4924, 0.8837], ["O", 0.8657, 0.6007, 0.7996], ["O", 0.5794, 0.1487, 0.4566], ["N", 0.3561, 0.3564, 0.4502], ["Sc", 0.595, 0.9256, 0.622], ["N", 0.2022, 0.5062, 0.9388], ["O", 0.2581, 0.1583, 0.6972], ["Ti", 0.7384, 0.9344, 0.8826], ["Sc", 0.6682, 0.309, 0.7591], ["Sc", 0.783, 0.6226, 0.9323], ["Sc", 0.3265, 0.3736, 0.9095], ["Sc", 0.5686, 0.6213, 0.6317], ["N", 0.6714, 0.7638, 0.6094], ["O", 0.2721, 0.9007, 0.7052], ["N", 0.7156, 0.8381, 0.7433], ["N", 0.0141, 0.246, 0.6413], ["O", 0.5378, 0.4765, 0.4768], ["N", 0.3742, 0.3551, 0.973], ["N", 0.7131, 0.2929, 0.8851], ["O", 0.5238, 0.3115, 0.5623], ["Sc", 0.7863, 0.7455, 0.554], ["Sc", 0.074, 0.6626, 0.6134], ["O", 0.5099, 0.7171, 0.6881], ["N", 0.8288, 0.867, 0.501], ["N", 0.0008, 0.3829, 0.7236], ["O", 0.8259, 0.5471, 0.719], ["O", 0.0624, 0.662, 0.751], ["Ti", 0.4208, 0.434, 0.5891], ["Sc", 0.6035, 0.1608, 0.911], ["O", 0.3516, 0.4763, 0.5343], ["N", 0.5059, 0.9182, 0.7797], ["N", 0.1675, 0.698, 0.668], ["N", 0.0213, 0.0592, 0.7067], ["O", 0.4043, 0.7712, 0.8641], ["Sc", 0.1816, 0.0689, 0.7525], ["Sc", 0.9096, 0.2301, 0.5867], ["Sc", 0.3622, 0.0265, 0.6697], ["O", 0.0606, 0.4655, 0.81], ["O", 0.9231, 0.6444, 0.5227], ["Sc", 0.6523, 0.1748, 0.668], ["O", 0.8286, 0.3841, 0.5573], ["N", 0.6711, 0.5694, 0.8838], ["O", 0.149, 0.7746, 0.5603], ["N", 0.2349, 0.9805, 0.9357], ["Sc", 0.9399, 0.2131, 0.7378], ["O", 0.3789, 0.6114, 0.6077], ["O", 0.5986, 0.4038, 0.8101], ["Sc", 0.7954, 0.199, 0.8352], ["Sc", 0.3545, 0.1615, 0.846], ["Ti", 0.4842, 0.902, 0.8393], ["O", 0.754, 0.2646, 0.6247], ["Sc", 0.0332, 0.781, 0.5072], ["N", 0.995, 0.5182, 0.6444], ["Sc", 0.1086, 0.5331, 0.6992], ["Ti", 0.999, 0.9508, 0.8221], ["N", 0.9224, 0.7916, 0.6904], ["N", 0.322, 0.2114, 0.5224], ["Sc", 0.867, 0.4027, 0.6735], ["N", 0.4019, 0.9748, 0.4708], ["O", 0.7995, 0.4551, 0.9629], ["O", 0.0279, 0.701, 0.9607], ["N", 0.6552, 0.1414, 0.7832]]}, "structure_after_r2scan": {"lattice_angstrom": [[11.106, 0.0, 0.0], [0.0, 11.106, 0.0], [0.0, 0.0, 31.769]], "sites_fractional": [["Si", 0.0551, 0.0473, 0.4408], ["Ge", 0.2489, 0.2554, 0.4201], ["Si", 0.0492, 0.531, 0.4433], ["Ge", 0.2289, 0.743, 0.4305], ["Si", 0.4938, 0.0207, 0.4387], ["Ge", 0.7238, 0.2077, 0.4391], ["Si", 0.4524, 0.4485, 0.4375], ["Ge", 0.7535, 0.7756, 0.4572], ["Si", 0.1199, 0.3953, 0.3887], ["Ge", 0.3838, 0.1227, 0.3855], ["Si", 0.1246, 0.8958, 0.3925], ["Ge", 0.3824, 0.621, 0.3967], ["Si", 0.6166, 0.3708, 0.3967], ["Ge", 0.8848, 0.1195, 0.3956], ["Si", 0.6236, 0.8825, 0.4019], ["Ge", 0.879, 0.6315, 0.4068], ["Si", 0.9999, 0.2549, 0.3501], ["Ge", 0.2501, 0.0005, 0.3459], ["Si", 0.0004, 0.7507, 0.3541], ["Ge", 0.2531, 0.5077, 0.3471], ["Si", 0.5097, 0.2518, 0.3474], ["Ge", 0.7491, 0.9959, 0.3517], ["Si", 0.5079, 0.753, 0.3534], ["Ge", 0.7495, 0.5046, 0.3551], ["Si", 0.1223, 0.125, 0.3059], ["Ge", 0.3778, 0.375, 0.3059], ["Si", 0.1223, 0.625, 0.3059], ["Ge", 0.3778, 0.875, 0.3059], ["Si", 0.6223, 0.125, 0.3059], ["Ge", 0.8778, 0.375, 0.3059], ["Si", 0.6223, 0.625, 0.3059], ["Ge", 0.8778, 0.875, 0.3059], ["Si", 0.0027, 0.0, 0.2622], ["Ge", 0.2472, 0.25, 0.2622], ["Si", 0.0027, 0.5, 0.2622], ["Ge", 0.2472, 0.75, 0.2622], ["Si", 0.5027, 0.0, 0.2622], ["Ge", 0.7472, 0.25, 0.2622], ["Si", 0.5027, 0.5, 0.2622], ["Ge", 0.7472, 0.75, 0.2622], ["Si", 0.1223, 0.375, 0.2185], ["Ge", 0.3778, 0.125, 0.2185], ["Si", 0.1223, 0.875, 0.2185], ["Ge", 0.3778, 0.625, 0.2185], ["Si", 0.6223, 0.375, 0.2185], ["Ge", 0.8778, 0.125, 0.2185], ["Si", 0.6223, 0.875, 0.2185], ["Ge", 0.8778, 0.625, 0.2185], ["Si", 0.0027, 0.25, 0.1748], ["Ge", 0.2472, 0.0, 0.1748], ["Si", 0.0027, 0.75, 0.1748], ["Ge", 0.2472, 0.5, 0.1748], ["Si", 0.5027, 0.25, 0.1748], ["Ge", 0.7472, 0.0, 0.1748], ["Si", 0.5027, 0.75, 0.1748], ["Ge", 0.7472, 0.5, 0.1748], ["Si", 0.1223, 0.125, 0.1311], ["Ge", 0.3778, 0.375, 0.1311], ["Si", 0.1223, 0.625, 0.1311], ["Ge", 0.3778, 0.875, 0.1311], ["Si", 0.6223, 0.125, 0.1311], ["Ge", 0.8778, 0.375, 0.1311], ["Si", 0.6223, 0.625, 0.1311], ["Ge", 0.8778, 0.875, 0.1311], ["Si", 0.0001, 0.0014, 0.0869], ["Ge", 0.2457, 0.2462, 0.0866], ["Si", 0.0066, 0.4986, 0.0882], ["Ge", 0.2502, 0.7466, 0.0843], ["Si", 0.5006, 0.9994, 0.0851], ["Ge", 0.7455, 0.2469, 0.0869], ["Si", 0.4957, 0.5051, 0.0884], ["Ge", 0.7443, 0.7528, 0.0874], ["Si", 0.1216, 0.3748, 0.0427], ["Ge", 0.3701, 0.1172, 0.0411], ["Si", 0.1186, 0.8747, 0.0432], ["Ge", 0.3792, 0.6186, 0.0371], ["Si", 0.6011, 0.3649, 0.0485], ["Ge", 0.874, 0.1236, 0.0406], ["Si", 0.6174, 0.871, 0.0397], ["Ge", 0.8814, 0.6249, 0.0478], ["Si", 0.0204, 0.2309, 0.001], ["Ge", 0.2255, 0.0041, 0.9934], ["Si", 0.9759, 0.77, 0.0029], ["Ge", 0.2639, 0.4664, 0.9937], ["Si", 0.4713, 0.2639, 0.0005], ["Ge", 0.7624, 0.9777, 0.995], ["Si", 0.5373, 0.7147, 0.9958], ["Ge", 0.7352, 0.4949, 0.0145], ["Sc", 0.4486, 0.8794, 0.5339], ["Sc", 0.3354, 0.714, 0.658], ["O", 0.4603, 0.2582, 0.8842], ["O", 0.9236, 0.7954, 0.8116], ["Sc", 0.4824, 0.0955, 0.7577], ["Sc", 0.9684, 0.4706, 0.5412], ["O", 0.2386, 0.4312, 0.6778], ["O", 0.3239, 0.1453, 0.7855], ["O", 0.3789, 0.8724, 0.6314], ["Sc", 0.1938, 0.9014, 0.605], ["N", 0.5776, 0.0047, 0.8701], ["Ti", 0.9137, 0.4434, 0.773], ["O", 0.1033, 0.9053, 0.78], ["O", 0.7739, 0.2394, 0.7097], ["O", 0.9366, 0.5235, 0.9049], ["O", 0.5247, 0.9849, 0.7034], ["Sc", 0.8499, 0.7201, 0.7539], ["Sc", 0.2491, 0.0378, 0.4986], ["Ti", 0.5878, 0.4032, 0.8667], ["O", 0.7214, 0.5315, 0.6345], ["O", 0.0456, 0.4396, 0.4838], ["O", 0.5211, 0.01, 0.5704], ["O", 0.8864, 0.0584, 0.5608], ["Sc", 0.8632, 0.3495, 0.9152], ["Sc", 0.6784, 0.9491, 0.7994], ["O", 0.5643, 0.5227, 0.5678], ["Sc", 0.6766, 0.3875, 0.5953], ["Sc", 0.7628, 0.6788, 0.8465], ["O", 0.8779, 0.7611, 0.6143], ["O", 0.5017, 0.4173, 0.6393], ["O", 0.561, 0.1849, 0.9722], ["O", 0.623, 0.7919, 0.8481], ["O", 0.7291, 0.0113, 0.9402], ["Sc", 0.0991, 0.8148, 0.717], ["Sc", 0.268, 0.623, 0.554], ["Ti", 0.5436, 0.8336, 0.7314], ["Ti", 0.0799, 0.6, 0.9194], ["O", 0.6706, 0.6874, 0.4966], ["N", 0.1531, 0.1604, 0.4547], ["Ti", 0.8802, 0.0254, 0.5071], ["O", 0.9721, 0.2555, 0.9537], ["Sc", 0.3829, 0.1277, 0.5847], ["Sc", 0.0479, 0.6444, 0.8147], ["Ti", 0.0995, 0.115, 0.6608], ["Sc", 0.4685, 0.2667, 0.5021], ["O", 0.8024, 0.1653, 0.486], ["O", 0.1136, 0.5309, 0.5776], ["O", 0.7216, 0.9971, 0.649], ["O", 0.0732, 0.9743, 0.8698], ["Sc", 0.0649, 0.2804, 0.8319], ["O", 0.4981, 0.7428, 0.9482], ["N", 0.1131, 0.6658, 0.4615], ["Sc", 0.8456, 0.6285, 0.6678], ["Sc", 0.222, 0.8664, 0.8871], ["O", 0.0299, 0.1241, 0.7959], ["O", 0.8727, 0.8605, 0.9857], ["O", 0.2457, 0.0675, 0.6244], ["Sc", 0.1979, 0.3235, 0.5128], ["Ti", 0.5383, 0.6041, 0.5175], ["O", 0.8004, 0.767, 0.901], ["O", 0.5204, 0.2477, 0.7187], ["N", 0.407, 0.6968, 0.5192], ["Sc", 0.0977, 0.124, 0.9141], ["O", 0.4751, 0.1444, 0.6433], ["N", 0.0426, 0.9731, 0.4887], ["O", 0.323, 0.9832, 0.8536], ["O", 0.6565, 0.6247, 0.9878], ["N", 0.8421, 0.3071, 0.7916], ["Sc", 0.8882, 0.9158, 0.6551], ["Sc", 0.3795, 0.3005, 0.6752], ["O", 0.0638, 0.3092, 0.5572], ["O", 0.1278, 0.1388, 0.9864], ["O", 0.3053, 0.3069, 0.6113], ["O", 0.0376, 0.9823, 0.6271], ["Sc", 0.5032, 0.6578, 0.8924], ["O", 0.1235, 0.6931, 0.8728], ["O", 0.9462, 0.2287, 0.8734], ["Sc", 0.1327, 0.3894, 0.6209], ["N", 0.2013, 0.242, 0.8771], ["O", 0.2911, 0.9525, 0.5523], ["N", 0.8192, 0.9919, 0.8446], ["O", 0.4401, 0.4921, 0.8848], ["O", 0.8667, 0.5885, 0.8046], ["O", 0.574, 0.1402, 0.4583], ["N", 0.3458, 0.3497, 0.4554], ["Sc", 0.5706, 0.9199, 0.6217], ["N", 0.2007, 0.5041, 0.9408], ["O", 0.2568, 0.1625, 0.6972], ["Ti", 0.7243, 0.9215, 0.8876], ["Sc", 0.6604, 0.2967, 0.761], ["Sc", 0.7821, 0.6104, 0.9334], ["Sc", 0.3227, 0.3738, 0.9103], ["Sc", 0.5645, 0.6211, 0.6261], ["N", 0.6151, 0.7687, 0.5904], ["O", 0.2619, 0.9212, 0.7163], ["N", 0.6939, 0.8194, 0.7508], ["N", 0.0128, 0.252, 0.6404], ["O", 0.5275, 0.4669, 0.4819], ["N", 0.3727, 0.3524, 0.9742], ["N", 0.7043, 0.2818, 0.8873], ["O", 0.5183, 0.2961, 0.5639], ["Sc", 0.776, 0.7532, 0.5587], ["Sc", 0.044, 0.6712, 0.612], ["O", 0.5067, 0.7154, 0.6854], ["N", 0.8246, 0.862, 0.5021], ["N", 0.9979, 0.36, 0.7278], ["O", 0.8306, 0.5446, 0.7249], ["O", 0.0879, 0.6513, 0.7513], ["Ti", 0.4162, 0.4138, 0.5889], ["Sc", 0.5908, 0.1533, 0.9128], ["O", 0.3149, 0.4494, 0.5401], ["N", 0.4908, 0.9111, 0.7843], ["N", 0.1602, 0.7474, 0.6545], ["N", 0.0251, 0.0573, 0.7085], ["O", 0.3791, 0.7671, 0.8685], ["Sc", 0.1811, 0.0565, 0.7525], ["Sc", 0.9104, 0.2237, 0.5855], ["Sc", 0.3557, 0.0173, 0.6741], ["O", 0.0542, 0.4551, 0.8113], ["O", 0.9186, 0.6469, 0.5366], ["Sc", 0.6504, 0.1551, 0.6701], ["O", 0.8274, 0.3776, 0.561], ["N", 0.6735, 0.5553, 0.8849], ["O", 0.1318, 0.7666, 0.5602], ["N", 0.2164, 0.9743, 0.9383], ["Sc", 0.9276, 0.1904, 0.7432], ["O", 0.3678, 0.6006, 0.6081], ["O", 0.5922, 0.3954, 0.8115], ["Sc", 0.7859, 0.1854, 0.8385], ["Sc", 0.3441, 0.1578, 0.848], ["Ti", 0.4646, 0.8953, 0.8433], ["O", 0.7556, 0.2572, 0.6283], ["Sc", 0.0213, 0.7789, 0.5084], ["N", 0.9915, 0.5167, 0.6526], ["Sc", 0.1012, 0.5076, 0.707], ["Ti", 0.9928, 0.9565, 0.8213], ["N", 0.9192, 0.7856, 0.6992], ["N", 0.3209, 0.1902, 0.5245], ["Sc", 0.8837, 0.3591, 0.6728], ["N", 0.4071, 0.9586, 0.4757], ["O", 0.792, 0.4442, 0.9655], ["O", 0.0293, 0.6991, 0.9622], ["N", 0.6484, 0.1298, 0.7861]]}, "definitions": "The barrier for holes is the channel's valence edge less the insulator's, and that for electrons is the insulator's conduction edge less the channel's. By our own rule, the glass's valence edge passes over one filled level for every 20 anions, which in oxides usually puts it 0.2 to 0.7 eV under the highest, and with nitrogen can put it further. Its conduction edge passes over up to as many empty levels that are spread over fewer than ten atoms.", "run_times": ["r²SCAN and HSE06 on the channel's crystal in our DFT code (8 atoms): 40 s on 16 vCPUs (AMD EPYC).", "melt, quench and vibrations of the glass with PET-MAD, 6 runs (110 atoms): 1,039 to 2,743 s each on 4 vCPUs (AMD EPYC, Intel Xeon).", "r²SCAN relaxation of the glass in our DFT code, 6 runs (110 atoms): 439 to 828 s each on 16 vCPUs (Intel Xeon).", "levels of the glass in our DFT code, once with HSE06 and twice with dielectric-dependent PBE0, 6 runs (110 atoms): 447 to 686 s each on 16 vCPUs (AMD EPYC, Intel Xeon).", "melt and quench of the insulator on the channel with PET-MAD, 10 runs (231 atoms): 838 to 1,572 s each on 16 vCPUs (AMD EPYC, Intel Xeon).", "r²SCAN relaxation of the stack in our DFT code, 10 runs (231 atoms): 245 to 659 s each on 16 vCPUs (AMD EPYC, Intel Xeon)."]}